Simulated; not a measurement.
{"formula": "HgZnTe2", "space_group": "Pmn2_1", "property": "Bader charges", "method": {"name": "r²SCAN+rVV10, with Bader's analysis of the density", "program": "our DFT code", "known_error": "In our tests on over 100 crystals, our DFT code's and VASP's mean charges of an element differed by 0.01 e in the median, and by about 0.3 e at most, in perchlorates, where our DFT code's match a calculation with all the electrons."}, "notes": ["Sites are numbered by element in the order of the structure's list, and are given only where an element's atoms differ by 0.05 e or more.", "A Bader charge is not an oxidation state: in a salt it's usually smaller, and in an alloy it also counts how the atoms share the space.", "Our own script averages the atoms' charges, and gives any maximum of the density on a bond between two like atoms of a non-metal or metalloid to those atoms.", "The values leave out spin–orbit coupling.", "The remaining notes are on the crystal's structure and ground state.", "The ground state's two gaps alone don't show whether spin–orbit coupling has inverted the bands.", "With spin–orbit coupling a gap in r²SCAN+rVV10 is usually too narrow, unless the bands are inverted, so it needn't be nearer the real one than the gap without."], "caution": "The crystal's structure or ground state is in some doubt; see the notes after the results.", "structure": {"cell": {"a": 4.439, "b": 8.916, "c": 6.302}, "sites": [["Hg", "2a", 0, 0.1388, 0], ["Zn", "2a", 0, 0.6185, -0.0003], ["Te", "2a", 0, 0.3907, 0.2679], ["Te", "2a", 0, 0.8652, 0.2264]], "relaxed_in": "r²SCAN+rVV10", "starting_structure": "a calculated one from the Alexandria database"}, "values": {"mean_charges_e": {"Hg": 0.17, "Zn": 0.6, "Te": -0.38}, "charges_of_unlike_sites_e": {"Te1": -0.48, "Te2": -0.29}, "mean_basin_volumes_Å3": {"Hg": 29.1, "Zn": 17.2, "Te": 39.2}}, "ground_state": {"method": "r²SCAN+rVV10", "program": "our DFT code", "energy_above_hull_meV_per_atom": 8, "magnetic_order": "none"}, "notes_on_the_results": {"notes": ["The remaining notes are on the crystal's structure and ground state.", "Another structure of this formula, one built by analogy in space group I-42d, lies 6 meV per atom below the crystal.", "In r²SCAN+rVV10, a gap as narrow as this crystal's is often half the real one, or less."]}, "run_times": {"this_property": ["Our DFT code, r²SCAN+rVV10 single point with Bader charges (8 atoms, 144 k-points): 33 s on 4 vCPUs (AMD EPYC)."]}}